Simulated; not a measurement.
{"formula": "Ni4AuAl5", "space_group": "P4/mmm", "property": "Mössbauer parameters", "of": {"nucleus": "197Au"}, "method": {"name": "r²SCAN", "program": "dft", "known_error": "Those of linear gold(I) were 11 to 38% too small, and those of square-planar gold(III) up to 1.9 mm/s off, most of all where the measured one is near zero."}, "notes": ["Spin–orbit coupling is left out, which can move the gradients at and beside Au. In our tests it moved some heavy elements' by next to nothing, and Bi's in Bi₂Se₃ by over half."], "values": {"sites": {"Au": {"isomer_shift_mm_per_s": null, "quadrupole_splitting_mm_per_s": 0.42, "Vzz_1e21_V_per_m2": 4.0, "asymmetry": 0, "Vzz_axis": "along c"}}}, "structure": {"cell": {"a": 2.888, "c": 15.096}, "sites": [["Ni", "2g", 0, 0, 0.2177], ["Ni", "2g", 0, 0, 0.4067], ["Au", "1a", 0, 0, 0], ["Al", "1d", 0.5, 0.5, 0.5], ["Al", "2h", 0.5, 0.5, 0.1254], ["Al", "2h", 0.5, 0.5, 0.3127]], "relaxed_in": "r²SCAN", "starting_structure": "a calculated one from the Alexandria database"}, "ground_state": {"method": "r²SCAN", "program": "dft", "energy_above_hull_meV_per_atom": 30, "magnetic_order": "none"}, "notes_on_the_results": {"notes": ["The parameters are for atoms at rest. Velocities are for the γ ray of 77.3 keV. The splitting has the sign of eQVzz, for the ground level's tabulated quadrupole moment Q of +547 mb (Stone, IAEA, INDC(NDS)-0833, 2021).", "At Au the isomer shift comes out as +2.35 mm/s.", "At Au, a coarser mesh of k-points changes the quadrupole splitting by 0.03 mm/s.", "By Löwdin's projections in the DFT code, Au's d orbitals hold 9.61 electrons, and dxy + dx²−y² − (dxz + dyz)/2 − dz² is +0.02, with z along the axis of Vzz. These counts move charge from anions to cations, so they compare only between sites with like neighbours, and to about 0.03 electron. A positive imbalance makes Vzz more positive, but uneven p orbitals, which aren't counted, often outweigh it.", "The isomer shift is against a source in Pt, from the density at the nucleus by a straight line that is fitted to the measured shifts of 12 sites. It misses those by nearly a fifth of their range, so the shift isn't given as a value."]}, "run_times": {"this_property": ["r²SCAN single point with electric field gradients (10 atoms, 3,136 k-points): 48 s on 4 vCPUs (Intel Xeon).", "r²SCAN single point with electric field gradients on a coarser k-mesh as a check (10 atoms, 1,452 k-points): 37 s on 4 vCPUs (Intel Xeon).", "r²SCAN single point (10 atoms, 676 k-points): 19 s on 4 vCPUs (AMD EPYC).", "Together these used 6.9 vCPU-minutes."]}}